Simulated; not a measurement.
{"formula": "Ni8ZnSi2", "space_group": "C2/m", "property": "plasma frequency and Fermi velocity", "method": {"name": "r²SCAN", "program": "The DFT code and BoltzTraP2 26.3.1", "known_error": "In our tests on 28 metals, its plasma frequencies missed the measured ones by 13% in the median and were mostly too high, most of all in the magnets Fe and FeSn, at 1.7 and 2.6 times the measured."}, "notes": ["BoltzTraP2 interpolated the bands from 3783 irreducible k-points. The sums over the Fermi surface are at 300 K, without spin–orbit coupling. The plasma frequency is Drude's, unscreened. All electrons are taken to have one mean free path λ, which isn't calculated. Correlations that make electrons heavier are left out."], "values": {"plasma_frequency_eV": 4.13, "rms_fermi_velocity_1e5_m_per_s": 3.46, "resistivity_times_mean_free_path_1e-16_ohm_m2": 10.8, "lowest_plasma_frequency_eV": 3.9, "highest_plasma_frequency_eV": 4.38, "resistivity_times_mean_free_path_along_best_axis_1e-16_ohm_m2": 10.0, "resistivity_times_mean_free_path_along_worst_axis_1e-16_ohm_m2": 11.3}, "structure": {"cell": {"a": 12.321, "b": 3.607, "c": 5.649, "beta": 109.5}, "sites": [["Ni", "4i", 0.1007, 0, 0.469], ["Ni", "4i", 0.1784, 0, 0.9224], ["Ni", "4i", 0.3454, 0, 0.7767], ["Ni", "4i", 0.4602, 0, 0.2736], ["Zn", "2a", 0, 0, 0], ["Si", "4i", 0.2841, 0, 0.3342]], "relaxed_in": "r²SCAN", "starting_structure": "a calculated one from the Alexandria database"}, "ground_state": {"method": "r²SCAN", "program": "dft", "energy_above_hull_meV_per_atom": 64, "magnetic_order": "none"}, "notes_on_the_results": {"notes": ["The plasma frequency is 4.38 eV at 6° from a, 4.10 at 6° from the normal to the ab plane and 3.90 along b, with a root mean square of 4.13. On their own k-mesh, these sums have 0.59 states per eV and atom at the Fermi level.", "The resistivity times λ is 10.0 × 10⁻¹⁶ Ω m² at 11° from c, 11.1 at 11° from the normal to the bc plane and 11.3 along b, with a harmonic mean of 10.8.", "The remaining notes are on the crystal's structure and ground state.", "Another structure of this formula, one from Alexandria in space group Immm, lies 15 meV per atom below the crystal."]}, "run_times": {"this_property": ["r²SCAN single point with band energies, 11 runs (11 atoms, 432 k-points): from 19 s (bands at 180 k-points) to 57 s (bands at 524 k-points) on 16 vCPUs (Intel Xeon), summing to 6.2 min.", "BoltzTraP2, band interpolation and Boltzmann transport, 3 runs (11 atoms, 9 bands): from 5 s (180 irreducible k-points) to 11 s (1,334 irreducible k-points) on 4 vCPUs (AMD EPYC), summing to 22 s.", "BoltzTraP2, band interpolation and Boltzmann transport (11 atoms, 9 bands, 3,783 irreducible k-points): 47 s on 32 vCPUs (AMD EPYC).", "Together these used 2.1 vCPU-hours."]}}